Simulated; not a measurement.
{"formula": "C11H8AgN3O3S", "space_group": "P-1", "property": "effective masses", "method": {"name": "r²SCAN+rVV10 without spin–orbit coupling or phonons, as the bare bands' conductivity masses, averaged over each edge's carriers at 300 K", "program": "The DFT code and BoltzTraP2 26.3.1"}, "notes": ["A carrier's mass is the harmonic mean over directions.", "The distance to the next band is the least at one k-point, among the states within 0.1 eV of the edge.", "A density-of-states mass gives the effective density of states at 300 K, and can lie under the conductivity mass where a band isn't parabolic.", "Values are capped at 50 mₑ. A heavier mass is only rough, and the interpolation's noise can make it far too light.", "Coordinates of k are in the reciprocal axes of the conventional cell.", "The remaining notes are on the crystal's structure and ground state.", "r²SCAN+rVV10 puts Cu's and Ag's filled d levels too high, so such a compound's gap is typically 0.6 to 1.1 eV too narrow, and can close."], "values": {"electron_mass_mₑ": 14, "electron_masses_by_direction_mₑ": {"at 10° from [01−1]": 8.4, "at 10° from the normal to the bc plane": 16, "at 21° from b": 37}, "electron_density_of_states_mass_mₑ": 8.7, "effective_density_of_conduction_states_at_300_K_per_cm3": 6.4e+20, "conduction_bottom_at": "zone-boundary point k = (0.5, 0.5, 0.5)", "distance_to_the_next_conduction_band_eV": 0.11, "hole_mass_mₑ": "over 50", "hole_masses_by_direction_mₑ": {"along b": 26, "at 8° from [1−11]": "over 50", "at 23° from [10−1]": "over 50"}, "hole_density_of_states_mass_mₑ": 17, "effective_density_of_valence_states_at_300_K_per_cm3": 1.8e+21, "valence_top_at": "zone-boundary point k = (0, 0.5, 0)", "distance_to_the_next_valence_band_eV": 0.2}, "structure": {"cell": {"a": 7.231, "b": 7.72, "c": 11.355, "alpha": 70.33, "beta": 82.07, "gamma": 71.03}, "sites": [["Ag", "2i", 0.064, 0.3128, 0.4264], ["C", "2i", 0.2158, 0.3586, 0.7769], ["C", "2i", 0.1884, 0.8808, 0.1964], ["C", "2i", 0.2003, 0.8028, 0.1013], ["C", "2i", 0.241, 0.8887, 0.3975], ["C", "2i", 0.261, 0.7693, 0.314], ["C", "2i", 0.2977, 0.0803, 0.6716], ["C", "2i", 0.2884, 0.6047, 0.1276], ["C", "2i", 0.3267, 0.1747, 0.8445], ["C", "2i", 0.3675, 0.0312, 0.7906], ["C", "2i", 0.349, 0.5724, 0.3403], ["C", "2i", 0.3621, 0.4912, 0.2456], ["O", "2i", 0.1049, 0.793, 0.8225], ["O", "2i", 0.2213, 0.2335, 0.1069], ["O", "2i", 0.2959, 0.8196, 0.5061], ["N", "2i", 0.1493, 0.3976, 0.6646], ["N", "2i", 0.1582, 0.0802, 0.3385], ["N", "2i", 0.1913, 0.2576, 0.6116], ["H", "2i", 0.1464, 0.8892, 0.0088], ["H", "2i", 0.1777, 0.4796, 0.813], ["H", "2i", 0.2971, 0.5388, 0.0558], ["H", "2i", 0.3217, 0.9761, 0.6221], ["H", "2i", 0.3738, 0.1506, 0.9365], ["H", "2i", 0.4111, 0.4841, 0.4306], ["H", "2i", 0.4514, 0.8848, 0.8374], ["H", "2i", 0.4327, 0.3381, 0.2638], ["S", "2i", 0.1037, 0.1241, 0.1951]], "relaxed_in": "r²SCAN+rVV10", "starting_structure": "a measured one from the Crystallography Open Database"}, "ground_state": {"method": "r²SCAN+rVV10", "program": "dft", "energy_above_hull_meV_per_atom": 323, "magnetic_order": "none"}, "notes_on_the_results": {"notes": ["The valence band comes within 0.02 eV of its top at the zone-boundary point k = (0.5, 0.5, 0.5) too.", "Holes, whose edge lies at the zone-boundary point k = (0, 0.5, 0): 25.7 mₑ along b, 240 at 8° from [1−11] and 2300 at 23° from [10−1], with a harmonic mean of 69. Their band comes within 0.02 eV of that edge at the zone-boundary point k = (0.5, 0.5, 0.5), where the gap counts as direct. Their density-of-states mass, with all bands and valleys, is 17.2 mₑ. At the edge's own wavevector, the next band lies 0.26 eV lower. Among the states within 0.1 eV of the edge, that vertical distance falls to about 0.20 eV."], "on_the_method": {"known_error": "We have no test on crystals of molecules or on bands as narrow as its electrons' and holes', whose masses depend strongly on the functional, and whose real carriers often hop as small polarons."}}, "run_times": {"this_property": ["r²SCAN+rVV10 single point with band energies, 4 runs (54 atoms, 18 k-points): from 16 s (bands at 47 k-points) to 32 s (bands at 320 k-points) on 16 vCPUs (AMD EPYC), summing to 98 s.", "BoltzTraP2, band interpolation and Boltzmann transport (54 atoms, 5 bands, 68 irreducible k-points): 2 s on 4 vCPUs (AMD EPYC).", "Together these used 26 vCPU-minutes."]}}